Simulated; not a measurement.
{"formula": "CaNiPu2N4", "space_group": "Cmcm", "property": "magnetic ground state among collinear orders", "method": {"name": "r²SCAN", "program": "dft", "known_error": "On compounds of Ce, Yb and the actinides in our tests, it told rightly whether a magnet has a net moment or is an antiferromagnet in 29 of 41, and gave moments to 30 of 43 that have no magnetic order."}, "notes": ["The moments are spins alone, and a site's is that within a sphere whose radius is about 0.4 of its atom's shortest bond.", "A label such as N1 counts that element's sites, in the structure's order.", "The values with spin–orbit coupling rest on a further run, with no atom moved and the spins started along c. All the others leave it out. A small change in an actinide's spin doesn't show that the coupling matters little.", "The polarisation is averaged over about 0.1 eV.", "A partly filled 5f shell has several states in r²SCAN, and a calculation can end in one that is up to 0.1 eV per atom above the lowest, with another gap and another ranking of the magnetic orders. In our tests, r²SCAN's volumes for metals with moments on plutonium ran from 6% too small to 10% too large.", "The moments on plutonium are the spins alone, without the orbital moment, which opposes the spin and is usually as large or larger. The real moments on plutonium, and their order, may be quite different, and in many such metals they vanish.", "r²SCAN can give a metal moments that are too large, or that the real one lacks, and can choose the wrong order."], "caution": "Some of these results are doubtful; see the notes after them.", "structure": {"cell": {"a": 3.456, "b": 11.363, "c": 11.433}, "sites": [["Ca", "4c", 0, 0.0907, 0.25], ["Ni", "4c", 0, 0.8253, 0.25], ["Pu", "8f", 0, 0.3688, 0.0571], ["N", "4a", 0, 0, 0], ["N", "4c", 0, 0.4298, 0.25], ["N", "8f", 0, 0.2588, 0.6062]], "relaxed_in": "r²SCAN", "starting_structure": "a calculated one from the Alexandria database"}, "values": {"magnetic_order": "ferrimagnetic", "kind_of_order_is_decided_in_this_method": true, "net_moment_μB_per_formula_unit": 6.0, "magnetisation_T": 0.62, "site_moments_μB": {"Ni": -0.97, "Pu": 3.42, "N1": -0.25, "N2": -0.27, "N3": -0.24}, "spin_polarisation_at_fermi_level_percent": 100, "whole_band_gap_of_the_insulating_spin_eV": 1.75, "with_spin_orbit": {"sizes_of_spin_moments_μB": {"Ni": 0.92, "Pu": 3.22, "N": 0.23}, "net_spin_moment_μB_per_formula_unit": 5.71}, "without_it_on_the_same_k_points": {"sizes_of_spin_moments_μB": {"Ni": 0.97, "Pu": 3.42, "N": 0.25}, "net_spin_moment_μB_per_formula_unit": 6.0}, "list_of_orders": [{"order": "the ground state's order (spins opposed in all of the Ni–Pu pairs at 2.85 Å, none of the Pu–Pu pairs at 3.26 Å, none at 3.46 Å, all of the Ni–Pu pairs at 4.15 Å, none of the Pu–Pu pairs at 4.41 Å, none at 4.75 Å and none of the Ni–Ni pairs at 6.21 Å)", "energy_meV_per_magnetic_atom": 0}, {"order": "spins opposed in half of the Ni–Pu pairs at 2.85 Å, none of the Pu–Pu pairs at 3.26 Å, none at 3.46 Å, half of the Ni–Pu pairs at 4.15 Å, all of the Pu–Pu pairs at 4.41 Å, none at 4.75 Å and all of the Ni–Ni pairs at 6.21 Å (0.5 μB on Ni)", "energy_meV_per_magnetic_atom": 57}, {"order": "spins opposed in half of the Ni–Pu pairs at 2.85 Å, none of the Pu–Pu pairs at 3.26 Å, none at 3.46 Å, half of the Ni–Pu pairs at 4.15 Å, all of the Pu–Pu pairs at 4.41 Å, none at 4.75 Å and none of the Ni–Ni pairs at 6.21 Å (0.4 μB on Ni)", "energy_meV_per_magnetic_atom": 58}]}, "ground_state": {"method": "r²SCAN", "program": "dft", "energy_above_hull_meV_per_atom": 37}, "notes_on_the_results": {"notes": ["By their coarse meshes of k-points, the list's energies can be several meV off.", "Spins are opposed in all of the Ni–Pu pairs at 2.85 Å and in none of the Pu–Pu pairs at 3.26 Å. The pairs that N bridges at over 140° are Ni–N–Pu at 4.15 Å (176°), all opposed; and Pu–N–Pu at 4.41 Å (145°) and 4.75 Å (180°), all parallel.", "This is the lowest state found from 21 collinear starts. The list's distances and energies, per Ni or Pu atom, are from rougher runs with fewer k-points, on the structure relaxed from parallel spins. Some spins of a parallel start turned over by themselves, so there is no relaxed parallel state to compare with. The list leaves out further states, from +68 up.", "It is a half-metal, with its gap in the minority spin. DFT can miss strong correlation in the 5f bands of plutonium, so the real states at the Fermi level may be quite different.", "Without a U, r²SCAN may turn an insulating nitride with moments into a metal: in our tests HSE06 opened a gap of over 0.3 eV in 12 of 40 such metals."]}}